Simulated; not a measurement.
{"material": "amorphous Si₅₉Sr₂₄La₁₇ oxynitride with 34% N", "nominal_atomic_percent": {"La": 6.99, "N": 20.02, "O": 38.86, "Si": 24.26, "Sr": 9.87}, "how_its_cells_were_made": "The learned potential PET-MAD-S 1.6 cooled 6 melts of about 100 atoms (starting temperature 4000 to 4300 K) at 88 to 94 K/ps, with its pressure corrected to DFT's, to 45% of their starting temperature, and then to 300 K in a few ps. VASP, in r²SCAN+rVV10 without spin, then relaxed each glass's atoms and volume at 0 K. Springs kept the hot anions from pairing. So fast a quench leaves more disorder than a real glass has, and the composition may really crystallise or unmix.", "cell": "Number 6 of 6. One cell's values scatter about the glass's.", "atoms_in_the_cell": {"La": 7, "N": 19, "O": 39, "Si": 24, "Sr": 9}, "structure": {"method": "A learned potential's quench, last relaxed in r²SCAN+rVV10 by our DFT code.", "cubic_cell_side_angstrom": 11.158, "positions_angstrom": {"La": [[10.27, 9.43, 6.52], [8.55, 3.24, 3.22], [1.36, 10.54, 0.93], [9.28, 6.3, 7.88], [7.83, 10.22, 2.68], [5.53, 9.19, 10.34], [0.08, 1.14, 8.71]], "N": [[1.45, 8.59, 2.49], [9.32, 8.25, 1.67], [0.96, 8.77, 5.25], [5.8, 6.89, 0.71], [9.52, 0.86, 2.52], [10.74, 6.33, 3.24], [9.82, 4.42, 5.31], [5.41, 2.31, 6.35], [0.86, 11.11, 3.58], [9.54, 10.56, 8.76], [2.34, 5.96, 2.49], [9.45, 3.12, 1.01], [7.87, 8.44, 7.66], [5.53, 0.61, 11.13], [9.02, 2.22, 7.11], [8.01, 5.86, 2.47], [4.5, 3.44, 3.91], [10.73, 0.63, 11.05], [8.3, 0.35, 0.21]], "O": [[2.9, 7.32, 6.66], [3.25, 9.72, 4.05], [5.42, 5.81, 3.13], [9.41, 4.0, 9.15], [1.17, 5.28, 8.34], [5.3, 10.76, 2.65], [6.88, 10.82, 9.01], [1.55, 2.93, 9.24], [3.24, 5.81, 10.99], [2.86, 3.47, 6.93], [5.74, 5.1, 9.87], [1.4, 10.72, 7.6], [5.16, 5.64, 7.19], [3.55, 1.1, 8.02], [4.27, 4.21, 1.34], [5.66, 10.04, 5.21], [6.61, 3.62, 2.01], [4.58, 7.32, 9.49], [6.53, 8.21, 2.91], [0.37, 6.89, 0.73], [0.35, 7.67, 7.54], [9.57, 6.67, 10.32], [4.73, 3.31, 8.65], [0.98, 6.0, 5.5], [2.22, 0.11, 9.97], [4.09, 0.98, 4.48], [10.51, 1.89, 4.82], [10.73, 9.2, 10.81], [8.21, 9.16, 10.4], [1.84, 3.69, 0.97], [7.42, 2.19, 9.5], [9.35, 10.64, 4.68], [0.4, 3.03, 6.95], [3.82, 9.65, 8.53], [3.25, 0.97, 1.53], [6.76, 1.66, 4.17], [3.91, 9.74, 0.76], [7.25, 4.28, 7.96], [9.68, 7.05, 5.66]], "Si": [[5.29, 2.18, 4.69], [2.77, 10.87, 8.48], [8.14, 9.59, 8.8], [9.29, 6.87, 2.56], [7.01, 0.8, 10.32], [10.43, 0.48, 3.88], [4.85, 6.23, 10.66], [4.59, 10.63, 4.19], [0.98, 6.97, 2.33], [1.51, 3.8, 7.88], [10.57, 5.89, 4.93], [8.32, 3.08, 8.39], [1.53, 9.56, 3.91], [5.26, 4.2, 2.64], [6.55, 6.73, 2.26], [2.8, 4.95, 1.25], [5.68, 4.61, 8.28], [9.58, 10.5, 10.53], [9.57, 1.46, 0.91], [10.15, 2.96, 6.06], [10.13, 7.77, 0.24], [4.15, 2.45, 7.36], [1.35, 7.48, 6.22], [4.54, 0.05, 1.23]], "Sr": [[0.01, 4.44, 10.77], [5.21, 8.17, 6.95], [7.78, 4.67, 0.06], [3.94, 7.95, 2.45], [2.23, 2.24, 3.29], [2.16, 7.37, 9.13], [3.47, 2.36, 10.62], [7.22, 0.53, 6.4], [3.57, 5.3, 5.36]]}}, "density": {"method": "The volume that VASP's r²SCAN+rVV10 gave after the learned potential's quench.", "known_error": "It was 4% from the measured density (root mean square) in 45 oxide glasses and dense films.", "g_per_cm3": 3.97}, "thermal_conductivity": {"method": "Calculated by the harmonic theory of Allen and Feldman, in r²SCAN+rVV10 without spin, by our plane-wave PAW DFT code. That relaxed the cell's atoms again at its volume, to 0.003 eV/Å, and found its force constants by perturbation theory, at 500 eV and Γ. They were interpolated to 4×4×4 wavevectors, with the long-ranged forces of the Born charges. A mode's diffusivity sums its couplings to the others by the heat flux, and we gave that sum's delta function a Gaussian's standard deviation of 1.3 meV, which is four spacings of the lower half of the modes. The modes have Bose–Einstein statistics, and the structure is frozen at every temperature. Anharmonicity, the long free paths of sound waves, any electrons' heat and a film's interfaces are left out.", "known_error": "It usually reads low, and it failed its check on films. For about 55 bulk oxide glasses at room temperature, it gave a median 0.8 of the measured value, and 0.65 to 1.1 for eight in ten. About a quarter of those were measured as diffusivities, which we multiplied by our own heat capacities. For 19 oxide and nitride films the median was 0.8 too, but that range was 0.5 to 1.6, and it predicted the changes between one laboratory's films no better than assuming none. In–Zn and In–Ga–Zn oxides read 0.45 to 0.75, and no oxide of Hf or Zr could be checked. Other temperatures are nearly unchecked, and the cold values can be much lower still, as Si₃N₄'s was at 100 K.", "at_300_k_w_per_m_k": 0.689, "along_x_y_and_z_at_300_k_w_per_m_k": [0.717, 0.698, 0.65], "by_temperature_w_per_m_k": {"100 K": 0.352, "150 K": 0.482, "200 K": 0.574, "250 K": 0.64, "300 K": 0.689, "400 K": 0.753, "500 K": 0.793, "600 K": 0.817}}, "dielectric_response": {"method": "Perturbation theory in r²SCAN+rVV10 by our DFT code, on a shifted 2×2×2 mesh, with the ions' part from the harmonic modes at Γ. One soft mode can dominate that part in a cell.", "known_error": "These weren't themselves checked against measurements. In 356 oxide cells both constants were a median 2% above those of a method in VASP, whose static constant erred by about 25% against measured oxides. That one was 1.6 to 1.8 times too high for five of nine films with much La or Zr, and only 0.4 to 0.6 of the four highest measured constants, those of Nb₂O₅, SrTa₂O₆, LaLuO₃ and a bismuth borate.", "electronic_dielectric_constant": 3.39, "static_dielectric_constant": 12.0, "mean_born_charges_e": {"La": 3.87, "N": -2.38, "O": -2.02, "Si": 3.1, "Sr": 2.51}}, "run_times": ["r²SCAN+rVV10 relaxation, perturbation theory with a field and Allen–Feldman sums in our DFT code (98 atoms): 459 s on 16 vCPUs (AMD EPYC)."]}